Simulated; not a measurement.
{"formula": "Au2SbTe", "space_group": "R-3m", "property": "plasma frequency and Fermi velocity", "method": {"name": "r²SCAN", "program": "The DFT code and BoltzTraP2 26.3.1", "known_error": "In our tests on 28 metals, its plasma frequencies missed the measured ones by 13% in the median and were mostly too high, most of all in the magnets Fe and FeSn, at 1.7 and 2.6 times the measured."}, "notes": ["BoltzTraP2 interpolated the bands from 1513 irreducible k-points. The sums over the Fermi surface are at 300 K, without spin–orbit coupling. The plasma frequency is Drude's, unscreened. All electrons are taken to have one mean free path λ, which isn't calculated. Correlations that make electrons heavier are left out."], "values": {"plasma_frequency_eV": 8.23, "rms_fermi_velocity_1e5_m_per_s": 11.1, "resistivity_times_mean_free_path_1e-16_ohm_m2": 8.61, "lowest_plasma_frequency_eV": 8.08, "highest_plasma_frequency_eV": 8.31, "resistivity_times_mean_free_path_along_best_axis_1e-16_ohm_m2": 8.39, "resistivity_times_mean_free_path_along_worst_axis_1e-16_ohm_m2": 9.08}, "structure": {"cell": {"a": 4.065, "c": 19.79}, "sites": [["Au", "6c", 0, 0, 0.2523], ["Sb", "3a", 0, 0, 0], ["Te", "3b", 0, 0, 0.5]], "relaxed_in": "r²SCAN", "starting_structure": "a calculated one from the Alexandria database"}, "ground_state": {"method": "r²SCAN", "program": "dft", "energy_above_hull_meV_per_atom": 76, "magnetic_order": "none"}, "notes_on_the_results": {"notes": ["The plasma frequency is 8.31 eV in the ab plane and 8.08 along c, with a root mean square of 8.23. On their own k-mesh, these sums have 0.50 states per eV and atom at the Fermi level.", "The resistivity times λ is 8.39 × 10⁻¹⁶ Ω m² in the ab plane and 9.08 along c, with a harmonic mean of 8.61."]}, "run_times": {"this_property": ["r²SCAN single point with band energies, 5 runs (4 atoms, 500 k-points): from 9 s (bands at 213 k-points) to 18 s (bands at 320 k-points) on 4 vCPUs (AMD EPYC), summing to 72 s.", "r²SCAN single point with band energies, 2 runs (4 atoms, 500 k-points): 7 s (bands at 663 k-points) and 17 s (bands at 1,513 k-points) on 16 vCPUs (AMD EPYC).", "BoltzTraP2, band interpolation and Boltzmann transport, 4 runs (4 atoms, 5 bands): from 12 s (98 irreducible k-points) to 27 s (1,513 irreducible k-points) on 4 vCPUs (AMD EPYC), summing to 72 s.", "Together these used 16 vCPU-minutes."]}}